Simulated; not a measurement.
{"formula": "FePd6Cu5", "space_group": "Cmmm", "property": "magnetic moments under pressure", "method": {"name": "r²SCAN, from cells of slightly less and more volume with the shape and atoms relaxed, at 0 K", "program": "dft", "known_error": "In our tests of r²SCAN on three strongly magnetic metals, the net moment's fall with pressure was within 12% of the measured one in two of them, but three times too small in YFe₂, and in 29 crystals whose d ln m/d ln V was 1 or more, another meta-GGA found no magnetic order in half, and typically differed by a factor of two in the rest."}, "notes": ["The remaining notes are on the crystal's structure and ground state.", "r²SCAN can give a metal moments that are too large, or that the real one lacks, and can choose the wrong order."], "values": {"log_moment_slope_with_log_volume": 0.1, "hydrostatic_bulk_modulus_GPa": 175}, "structure": {"cell": {"a": 4.223, "b": 12.65, "c": 5.983}, "sites": [["Fe", "2a", 0, 0, 0], ["Pd", "4l", 0, 0.5, 0.2482], ["Pd", "8n", 0, 0.1657, 0.2498], ["Cu", "2d", 0, 0, 0.5], ["Cu", "4i", 0, 0.3319, 0], ["Cu", "4j", 0, 0.3333, 0.5]], "relaxed_in": "r²SCAN", "starting_structure": "a calculated one from the Alexandria database"}, "ground_state": {"method": "r²SCAN", "program": "dft", "energy_above_hull_meV_per_atom": 0, "magnetic_order": "ferromagnetic"}, "notes_on_the_results": {"notes": ["With 2% less and more volume (steps of 0.02 in ln V), and the shape and atoms relaxed, in the same magnetic order, the pressure changes by +3.68 and −3.31 GPa, which is a bulk modulus of 175 GPa. Each 1% of volume changes a by 0.33%, b by 0.33% and c by 0.35%.", "The integral of the spin density's size, which is 0.40 μB per atom, changes by −0.21% when squeezed and by +0.21% when stretched, so d ln m/d ln V is 0.10. The net moment changes by −0.003 and +0.004 μB per formula unit."]}, "run_times": {"this_property": ["r²SCAN relaxation in a fixed cell, 8 runs (12 atoms, 540 k-points, spin-polarised): from 24 s (1 step) to 51 s (3 steps) on 16 vCPUs (Intel Xeon), summing to 5.0 min."]}}